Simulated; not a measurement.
{"formula": "Ag5Co2F12", "space_group": "C2/m", "property": "magnetic ground state among collinear orders", "method": {"name": "r²SCAN+U (U = 2.3 eV on Co)", "program": "dft", "known_error": "On oxides and halides with a U in our tests, it told rightly whether a magnet has a net moment or is an antiferromagnet in 158 of 184, missed measured ordered moments by 0.3 μB on average, and gave an order to 10 of 11 that really have none. Its competing phases and elements may have used one too. Put on one zero, their energies agreed within 0.13 meV per atom in nine of ten, but about one magnetic run in fifty ended in another state."}, "notes": ["The moments are spins alone, and a site's is that within a sphere whose radius is about 0.4 of its atom's shortest bond.", "A label such as Ag1 counts that element's sites, in the structure's order."], "caution": "Some of these results are doubtful; see the notes after them.", "structure": {"cell": {"a": 12.495, "b": 6.1, "c": 7.482, "beta": 108.69}, "sites": [["Ag", "2a", 0, 0, 0], ["Ag", "4i", 0.2948, 0, 0.106], ["Ag", "4i", 0.3007, 0, 0.6908], ["Co", "4h", 0, 0.2487, 0.5], ["F", "4i", -0.0063, 0, 0.3292], ["F", "4i", 0.5037, 0, 0.6759], ["F", "8j", 0.1345, 0.2344, 0.0663], ["F", "8j", 0.1549, 0.2637, 0.5726]], "relaxed_in": "r²SCAN+U (U = 2.3 eV on Co)", "starting_structure": "a calculated one from the Alexandria database"}, "values": {"magnetic_order": "antiferromagnetic", "kind_of_order_is_decided_in_this_method": true, "net_moment_μB_per_formula_unit": 0.0, "site_moments_μB": {"Ag1": [0.49, -0.49], "Ag2": [0.03, -0.03], "Ag3": [0.04, -0.04], "Co": [3.02, -3.02], "F1": [0.15, -0.15], "F2": [0.13, -0.13], "F3": [0.08, -0.08], "F4": [0.16, -0.16]}, "list_of_orders": [{"order": "the ground state's order (spins opposed in none of the Co–Co pairs at 3.03 Å, none at 3.07 Å, none of the Ag1–Co pairs at 4.04 Å and all of the Co–Co pairs at 6.25 Å)", "energy_meV_per_magnetic_atom": -1.6}, {"order": "spins opposed in none of the Co–Co pairs at 3.03 Å, all at 3.07 Å, none of the Ag1–Co pairs at 4.04 Å and half of the Co–Co pairs at 6.25 Å", "energy_meV_per_magnetic_atom": -0.5}, {"order": "parallel spins", "energy_meV_per_magnetic_atom": 0}, {"order": "spins opposed in all of the Co–Co pairs at 3.03 Å, none at 3.07 Å, half of the Ag1–Co pairs at 4.04 Å and half of the Co–Co pairs at 6.25 Å", "energy_meV_per_magnetic_atom": 4.3}]}, "ground_state": {"method": "r²SCAN+U", "program": "dft", "energy_above_hull_meV_per_atom": 21}, "notes_on_the_results": {"notes": ["By their coarse meshes of k-points, the list's energies can be several meV off.", "Spins are parallel out to 6.10 Å, and opposed in all of the Co–Co pairs at 6.25 Å and in all of the Ag1–Co pairs at 6.36 Å. The spins form alternating (100) layers, 5.9 Å apart.", "This is the lowest state found from 16 collinear starts. The list's distances and energies, per magnetic atom, are from rougher runs with fewer k-points, on the structure relaxed from parallel spins. With the full k-points, and relaxed only where that promised a gain, this state lies 1.6 meV per magnetic atom below parallel spins. Relaxing this order promised next to no gain, so its structure is the one to which the parallel start relaxed. The list leaves out further states, from 0.0 up. The atoms that count as magnetic here are 1/5 of the Ag and all of the Co.", "The electrons with a U may settle in several states, and this is the lowest that a search found in this cell.", "The crystal has moments on Ag, which has no U, and in our tests on such compounds so narrow a gap in r²SCAN+U was typically a seventh of HSE06's."]}}